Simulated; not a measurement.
{"formula": "LaMnCuGe2", "space_group": "I-4m2", "property": "magnetocrystalline anisotropy and orbital moments", "method": {"name": "r²SCAN with spin–orbit coupling, in the projected form, by second variation, summed by tetrahedra", "program": "dft", "known_error": "On 20 ferromagnetic metals in our tests, given their measured structures and orders, it had the measured easy direction for 16 and the anisotropy constant within a factor of two for 10, but another order can reverse its sign. r²SCAN has no unique form for spins that can tilt. On 60 random magnets with small cells, in the DFT code but with smearing, older PAW data and coarser k-meshes, the spin–orbit part in its multicollinear form, which we trust less, differed from the projected form's by a median of 21%, and had the other sign for 6. In the projected form, second variation came within 10% of self-consistent runs for 56 of the 58 of those that had both."}, "notes": ["The anisotropy is for 0 K, and includes the dipolar energy. We haven't tested the orbital moments against measurements.", "The remaining notes are on the crystal's structure and ground state.", "r²SCAN can give a metal moments that are too large, or that the real one lacks, and can choose the wrong order."], "structure": {"cell": {"a": 4.232, "c": 10.58}, "sites": [["La", "2a", 0, 0, 0], ["Mn", "2c", 0, 0.5, 0.25], ["Cu", "2d", 0, 0.5, 0.75], ["Ge", "4e", 0, 0, 0.378]], "relaxed_in": "r²SCAN", "starting_structure": "a calculated one from the Materials Project"}, "values": {"anisotropy_constant_MJ_per_m3": -0.4, "anisotropy_energy_meV_per_magnetic_atom": -0.24, "easy_plane_at_right_angles_to": "c", "direction_is_clear_of_the_k_point_error": true, "field_that_turns_it_out_of_the_plane_T": 2.1, "spin_magnetisation_T": 0.49, "orbital_moments_μB": {"spins along c": {"La": -0.003, "Mn": 0.009, "Cu": 0.004}, "spins along a": {"La": 0.0, "Mn": 0.009, "Cu": 0.003}}}, "ground_state": {"method": "r²SCAN", "program": "dft", "energy_above_hull_meV_per_atom": 20, "magnetic_order": "ferromagnetic"}, "notes_on_the_results": {"notes": ["Spin–orbit coupling is added to the collinear state by second variation. In r²SCAN the spin moments within atomic spheres are La 0.05, Mn 3.72, Cu 0.03, Ge −0.05 μB.", "The spins lie in the plane at right angles to c. Along c they cost 0.235 meV per magnetic atom more, so K = −0.398 MJ/m³, to within about 0.007 from the k-points and how they are summed.", "In meV per magnetic atom, the energy along a less that along c is made of −0.210 from spin–orbit coupling in second variation with smearing, −0.008 from removing the smearing and −0.018 from the dipolar fields between the atoms (without a sample's shape). Half the change in each element's spin–orbit energy is La −0.085, Mn −0.072, Cu −0.047, Ge +0.000. That splits what two elements cause together equally between them, and would add up to the first part if second order were exact.", "Orbital moments are means over a site's atoms, projected on orthogonalised (Löwdin) atomic orbitals, in second variation, and positive where parallel to the atom's spin.", "As a magnet it has no easy axis, and so no magnetic hardness.", "The dipolar part is summed over the spin density of the run without spin–orbit coupling. It leaves out each atom's field on itself, taking an atom to be all the points that lie nearest to it. With touching spheres as the atoms, it would be −0.015 meV per magnetic atom, in place of −0.018.", "In its projected form, r²SCAN sees the spin density only along the direction that is being tested, so a tilt of the spins away from that direction has no exchange field.", "The finest k-mesh has 4,096 points. The directions' energies are summed on it by tetrahedra, which have no smearing but converge more slowly with the k-mesh. The density, the spin and orbital moments and the elements' shares have a Gaussian smearing of 0.1 eV. The PAW data and the cutoff, of 528 eV, are the defaults of the DFT code."]}, "run_times": {"this_property": ["r²SCAN single point (5 atoms, 512 k-points, spin-polarised): 46 s on 4 vCPUs (Intel Xeon).", "NumPy and SciPy, dipolar sum over the spin density: 6 s on 4 vCPUs (Intel Xeon).", "r²SCAN single point with force-theorem magnetic anisotropy, continued from the converged state, 2 runs (5 atoms, 512 k-points, spin-polarised): 2.2 min and 6.2 min (4,096-point k-mesh for the non-self-consistent bands) on 4 vCPUs (Intel Xeon).", "Together these used 37 vCPU-minutes."]}}